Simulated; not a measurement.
{"material": "amorphous SiO₂/largely crystalline HfO₂ with an oxide layer of 50% Ba and 50% Th", "family": "dipole layers between amorphous silica and largely crystalline hafnia", "design": {"dopant": "Ba", "codopant": "Th", "share": 50}, "added_cations_1e14_per_cm2": {"Ba": 3.63, "Th": 3.63}, "method": "Learned potentials made this structure. NEP89 quenched the two films, and PET-MAD relaxed them, and then, with every mass set to 25 u, melted the middle of the stack at 5000 K, held it at 3200 K for 4.5 ps, cooled it to 1400 K in 9 ps and then to 100 K, and relaxed it. r²SCAN at 500 eV (PAW, Γ point, dipole correction) then relaxed it for up to 12 steps, towards 0.12 eV/Å. Atoms tagged 0 stayed where the potentials put them, and those tagged 2 moved as one body. The undoped stacks' and crystalline oxides' values were calculated beforehand in the DFT code, with the same PAW files. A threshold shift is the vacuum step of a blank, which is the same stack with a layer of HfO₂, less this stack's.", "check_against_measurements": "This method missed its check: for six elements, differences between mean shifts were 0.32 V off, where 0.25 was allowed and predicting no change gives 0.44. That supports a large change's direction, and not its size. The other quantities are unchecked. No measured shift was compared for Ba. No measured shift was compared for Th.", "limits": "There is no silicon channel, gate metal or fixed charge, and the layer was put at the interface by hand. The potentials have no explicit long-range electrostatics. PET-MAD's energies favour large dipoles more than r²SCAN's do, so it probably exaggerates differences between layers. The slab's free faces can set its gap. The melt's height is fixed by an assumed volume for each oxide, which the added thickness mostly repeats.", "note": "This is one small glass. Its step scatters from glass to glass by 0.6 to 1.2 V, depending on the layer, so only the mean of many is a prediction. A state's shares are as the DFT code divides it among the atoms, and another division would give other shares.", "zero_of_the_shifts": "The blank only adds HfO₂ to HfO₂, which should shift nothing, yet its vacuum step lies 0.26 ± 0.05 V from that of the stack with no layer, for an unknown cause. So the zero of these shifts is unsure by about that much, and those from the blank were mostly more negative than the measured ones.", "threshold_shift_of_all_cells_V": {"mean": -1.018, "standard_error": 0.074, "cells": 128, "mean_from_the_stack_with_no_layer": -0.753}, "r2SCAN": {"vacuum_step_hafnia_less_silica_eV": -1.587, "slab_gap_eV": 3.897, "highest_filled_state_shares": {"O": 0.94, "Si": 0.04, "Hf": 0.0, "Th": 0.01, "Ba": 0.01}, "lowest_empty_state_shares": {"O": 0.4, "Si": 0.0, "Hf": 0.6, "Th": 0.0, "Ba": 0.0}, "threshold_shift_V": 0.126, "largest_force_left_eV_per_angstrom": 0.535, "dopants": {"Ba": {"effective_coordination_number": 5.93, "oxygen_bond_angstrom": 2.743, "share_of_its_oxygens_on_Si": 0.48, "share_of_its_oxygens_on_Hf": 0.52}, "Th": {"effective_coordination_number": 6.04, "oxygen_bond_angstrom": 2.357, "share_of_its_oxygens_on_Si": 0.36, "share_of_its_oxygens_on_Hf": 0.59}}, "Si_O_Si_bridges": 42, "oxygens_on_one_Si": 12, "O_O_bonds": 0}, "structure_from_the_learned_potentials": {"cell_angstrom": [10.5, 10.5, 30.0], "elements": "O Si O O O O O O O O O O O Si Si Si O O Si Si O O O O Si Si O Si Si O Si O Si O O O O Si O Si Si O O O Si O O O O O Si O O O O O O O Si O Si O Si O O Si Si Si Si O O O Hf O O Hf Hf O O O O O O O O O O O O Hf O O O Hf O Hf O O O O O O Hf O Hf O O Hf Hf Hf O O Hf O O O Hf Hf O O O O Hf O Hf Hf O Hf O Hf O Hf O O Hf Hf O O O Hf O O O Hf O Th O O O O Th Ba Th O Th O O O O Ba Ba Ba O O", "tags": "01100111000100001100110111110001100100111000001010010110000111100011001111121122222111212221111211212221112211212222112211212122112221122211121211111111111111111111", "positions_angstrom": [[9.02, 7.674, 6.273], [9.869, 7.526, 11.505], [3.124, 7.624, 11.187], [6.569, 7.898, 8.883], [5.704, 0.952, 7.924], [3.451, 7.459, 13.855], [9.823, 6.114, 12.359], [9.307, 1.823, 14.395], [7.184, 9.766, 6.335], [5.627, 4.313, 5.707], [6.888, 3.154, 7.591], [1.299, 1.623, 13.482], [9.786, 10.264, 6.232], [10.114, 6.482, 6.611], [3.222, 9.884, 6.553], [6.782, 3.162, 5.963], [9.854, 8.82, 12.419], [7.878, 5.455, 15.603], [4.653, 4.762, 6.972], [9.652, 3.538, 6.247], [5.932, 6.081, 10.728], [0.681, 7.257, 10.606], [3.261, 10.345, 8.105], [5.4, 2.603, 9.982], [6.541, 5.549, 12.174], [2.012, 7.881, 9.98], [1.83, 9.492, 9.95], [1.903, 0.174, 14.027], [9.175, 4.836, 8.869], [6.327, 1.685, 5.473], [5.993, 0.391, 6.4], [7.153, 9.727, 10.644], [3.563, 8.464, 12.563], [0.166, 2.249, 6.106], [3.303, 5.57, 6.548], [10.314, 3.604, 12.67], [5.41, 5.811, 7.938], [2.508, 6.942, 6.965], [5.156, 8.763, 12.381], [4.227, 1.846, 10.901], [7.804, 8.687, 9.595], [2.224, 7.022, 8.557], [3.272, 8.268, 6.472], [9.987, 6.098, 8.203], [8.67, 9.215, 6.763], [1.891, 0.118, 5.932], [8.628, 7.603, 10.467], [4.352, 3.371, 7.809], [4.908, 0.421, 11.196], [10.084, 5.055, 5.8], [0.534, 0.724, 6.635], [9.808, 4.416, 10.289], [1.067, 7.062, 6.253], [2.576, 9.739, 12.834], [7.784, 4.442, 11.999], [8.748, 9.251, 8.385], [8.274, 3.358, 5.391], [9.363, 3.619, 7.83], [5.638, 2.512, 8.398], [3.965, 2.658, 12.225], [6.07, 10.013, 11.842], [5.402, 4.896, 13.05], [9.393, 4.629, 11.84], [4.597, 10.316, 5.833], [0.81, 0.624, 8.264], [6.348, 6.304, 9.138], [0.129, 2.678, 13.99], [7.582, 6.82, 14.71], [2.168, 0.381, 9.154], [7.698, 5.417, 9.133], [6.897, 0.15, 13.074], [2.821, 1.553, 10.051], [4.302, 6.927, 15.622], [7.963, 10.43, 16.157], [7.105, 3.461, 20.925], [1.881, 0.732, 24.176], [1.796, 9.538, 20.403], [6.982, 0.68, 20.671], [3.63, 7.131, 24.608], [3.63, 9.938, 24.548], [7.129, 9.94, 24.556], [7.132, 1.881, 24.606], [3.631, 4.688, 24.554], [3.445, 0.745, 20.31], [7.285, 5.755, 19.902], [7.292, 8.497, 21.023], [8.87, 4.735, 22.6], [5.27, 3.62, 19.08], [8.879, 7.456, 22.792], [8.88, 0.734, 24.178], [5.379, 9.983, 22.595], [8.819, 2.086, 19.551], [1.82, 4.408, 19.01], [7.368, 5.199, 17.563], [10.347, 8.844, 20.925], [1.881, 5.982, 24.18], [3.639, 8.756, 20.992], [5.706, 0.554, 18.47], [8.869, 9.983, 22.594], [1.77, 7.43, 19.753], [7.128, 4.69, 24.562], [5.379, 4.734, 22.599], [5.382, 0.733, 24.18], [5.444, 5.854, 17.37], [3.585, 7.702, 18.68], [3.73, 5.021, 15.309], [3.63, 1.879, 24.606], [0.131, 3.319, 23.08], [5.463, 4.942, 20.527], [1.688, 5.581, 20.539], [1.878, 4.73, 22.598], [2.485, 9.464, 18.501], [3.632, 8.568, 23.077], [1.881, 2.204, 22.789], [5.381, 7.456, 22.795], [1.878, 9.979, 22.593], [5.23, 10.082, 20.444], [9.042, 4.243, 20.274], [0.128, 9.938, 24.546], [0.131, 7.131, 24.606], [3.476, 3.546, 21.016], [4.554, 2.442, 16.462], [0.131, 8.568, 23.076], [0.576, 3.64, 15.223], [7.13, 3.324, 23.083], [9.032, 0.222, 20.554], [7.132, 7.132, 24.609], [3.631, 3.319, 23.08], [0.344, 3.489, 20.95], [2.076, 2.347, 20.097], [0.132, 1.879, 24.605], [8.879, 5.985, 24.183], [5.383, 2.206, 22.794], [5.422, 8.548, 19.156], [8.7, 7.581, 19.997], [5.382, 5.984, 24.184], [8.881, 2.207, 22.792], [0.129, 4.689, 24.551], [2.296, 2.094, 18.122], [6.745, 2.187, 19.175], [3.894, 6.034, 19.962], [1.88, 7.453, 22.791], [9.264, 4.615, 18.323], [7.13, 8.573, 23.08], [8.693, 9.529, 19.021], [3.63, 4.183, 17.387], [6.269, 7.544, 15.371], [2.828, 6.632, 17.13], [4.444, 8.676, 16.805], [7.3, 3.152, 17.484], [3.653, 0.503, 17.165], [0.131, 6.136, 16.4], [8.975, 9.995, 14.112], [0.631, 0.776, 20.268], [6.894, 8.977, 17.316], [8.81, 7.817, 15.042], [3.096, 0.466, 15.067], [10.103, 6.049, 20.48], [0.647, 9.982, 14.794], [2.859, 4.831, 12.798], [5.891, 2.586, 14.133], [9.783, 2.062, 17.068], [7.278, 6.697, 13.117], [8.246, 7.169, 17.989]]}, "structure_after_r2SCAN": {"cell_angstrom": [10.5, 10.5, 30.0], "elements": "O Si O O O O O O O O O O O Si Si Si O O Si Si O O O O Si Si O Si Si O Si O Si O O O O Si O Si Si O O O Si O O O O O Si O O O O O O O Si O Si O Si O O Si Si Si Si O O O Hf O O Hf Hf O O O O O O O O O O O O Hf O O O Hf O Hf O O O O O O Hf O Hf O O Hf Hf Hf O O Hf O O O Hf Hf O O O O Hf O Hf Hf O Hf O Hf O Hf O O Hf Hf O O O Hf O O O Hf O Th O O O O Th Ba Th O Th O O O O Ba Ba Ba O O", "tags": "01100111000100001100110111110001100100111000001010010110000111100011001111121122222111212221111211212221112211212222112211212122112221122211121211111111111111111111", "positions_angstrom": [[9.02, 7.674, 6.273], [9.875, 7.569, 11.539], [3.23, 7.622, 10.955], [6.569, 7.898, 8.883], [5.704, 0.952, 7.924], [3.298, 7.406, 13.563], [9.772, 6.148, 12.345], [9.356, 1.763, 14.278], [7.184, 9.766, 6.335], [5.627, 4.313, 5.707], [6.888, 3.154, 7.591], [1.243, 1.529, 13.113], [9.786, 10.264, 6.232], [10.114, 6.482, 6.611], [3.222, 9.884, 6.553], [6.782, 3.162, 5.963], [9.86, 8.827, 12.512], [7.541, 5.439, 15.401], [4.653, 4.762, 6.972], [9.652, 3.538, 6.247], [5.869, 6.028, 10.686], [0.715, 7.279, 10.672], [3.261, 10.345, 8.105], [5.404, 2.62, 9.974], [6.484, 5.513, 12.137], [1.992, 7.896, 9.93], [1.764, 9.49, 9.895], [1.97, 0.156, 13.674], [9.175, 4.836, 8.869], [6.327, 1.685, 5.473], [5.993, 0.391, 6.4], [7.101, 9.792, 10.567], [3.546, 8.446, 12.353], [0.166, 2.249, 6.106], [3.303, 5.57, 6.548], [10.328, 3.702, 12.749], [5.41, 5.811, 7.938], [2.508, 6.942, 6.965], [5.129, 8.781, 12.279], [4.21, 1.909, 10.886], [7.79, 8.713, 9.588], [2.224, 7.022, 8.557], [3.272, 8.268, 6.472], [9.987, 6.098, 8.203], [8.67, 9.215, 6.763], [1.891, 0.118, 5.932], [8.649, 7.682, 10.485], [4.352, 3.371, 7.809], [4.949, 0.569, 11.366], [10.084, 5.055, 5.8], [0.534, 0.724, 6.635], [9.807, 4.42, 10.3], [1.067, 7.062, 6.253], [2.439, 9.642, 12.482], [7.763, 4.455, 11.963], [8.748, 9.251, 8.385], [8.274, 3.358, 5.391], [9.363, 3.619, 7.83], [5.638, 2.512, 8.398], [3.795, 2.791, 12.109], [6.082, 10.026, 11.825], [5.35, 4.907, 13.047], [9.369, 4.65, 11.853], [4.597, 10.316, 5.833], [0.81, 0.624, 8.264], [6.348, 6.304, 9.138], [0.21, 2.577, 13.894], [7.274, 6.841, 14.586], [2.168, 0.381, 9.154], [7.698, 5.417, 9.133], [6.972, 0.027, 13.069], [2.845, 1.541, 10.019], [3.865, 6.747, 15.368], [7.609, 10.478, 16.035], [6.207, 3.29, 20.532], [0.988, 0.551, 23.764], [0.931, 9.315, 19.966], [6.104, 0.551, 20.271], [2.738, 6.95, 24.195], [2.737, 9.757, 24.136], [6.236, 9.759, 24.144], [6.239, 1.7, 24.194], [2.738, 4.507, 24.141], [2.583, 0.544, 19.947], [6.472, 5.571, 19.546], [6.364, 8.348, 20.65], [7.978, 4.554, 22.188], [4.334, 3.383, 18.724], [7.987, 7.275, 22.38], [7.987, 0.553, 23.766], [4.486, 9.802, 22.182], [7.942, 1.965, 19.184], [0.894, 4.31, 18.492], [6.674, 5.147, 17.236], [9.508, 8.632, 20.551], [0.988, 5.802, 23.768], [2.76, 8.549, 20.562], [4.896, 0.368, 18.025], [7.977, 9.802, 22.182], [0.893, 7.209, 19.225], [6.236, 4.51, 24.149], [4.487, 4.554, 22.187], [4.489, 0.552, 23.768], [4.752, 5.732, 17.099], [2.846, 7.527, 18.31], [3.278, 4.91, 14.869], [2.738, 1.698, 24.194], [-0.761, 3.138, 22.668], [4.597, 4.744, 20.089], [0.882, 5.356, 20.111], [0.986, 4.549, 22.186], [1.682, 9.254, 18.075], [2.74, 8.387, 22.665], [0.989, 2.023, 22.376], [4.488, 7.275, 22.382], [0.985, 9.798, 22.181], [4.41, 9.903, 20.041], [8.168, 4.076, 19.95], [-0.764, 9.757, 24.134], [-0.761, 6.95, 24.194], [2.528, 3.414, 20.604], [3.704, 2.257, 16.202], [-0.762, 8.387, 22.664], [0.787, 3.287, 15.251], [6.238, 3.143, 22.671], [8.157, 0.146, 20.19], [6.239, 6.951, 24.196], [2.739, 3.138, 22.668], [-0.512, 3.296, 20.542], [1.245, 2.091, 19.691], [-0.76, 1.698, 24.193], [7.987, 5.804, 23.771], [4.49, 2.025, 22.382], [4.644, 8.389, 18.78], [7.851, 7.418, 19.75], [4.489, 5.803, 23.772], [7.988, 2.026, 22.38], [-0.763, 4.508, 24.139], [1.415, 1.853, 17.736], [5.853, 2.058, 18.716], [3.024, 5.879, 19.624], [0.988, 7.272, 22.378], [8.485, 4.483, 18.03], [6.238, 8.392, 22.668], [7.851, 9.396, 18.732], [2.658, 3.975, 16.798], [5.861, 7.423, 15.188], [2.19, 6.478, 16.701], [3.79, 8.564, 16.437], [6.473, 3.114, 17.088], [2.803, 0.266, 16.649], [-0.465, 6.374, 16.804], [8.924, 10.008, 14.165], [-0.23, 0.576, 19.852], [6.285, 9.003, 16.987], [8.413, 7.901, 15.071], [3.342, 0.43, 14.47], [9.278, 5.876, 20.137], [0.918, 10.115, 14.839], [2.783, 5.043, 12.266], [5.309, 2.471, 14.145], [9.228, 2.205, 16.897], [7.183, 6.764, 12.974], [7.507, 7.094, 17.751]]}, "run_times": ["melt and quench of 2 cells with the learned potential PET-MAD, 64 runs (164 atoms): 2,105 to 6,146 s each on 4 vCPUs (AMD EPYC, Intel Xeon).", "r²SCAN relaxation, 128 runs (164 atoms): 163 to 2,644 s each on 16 vCPUs (AMD EPYC, Intel Xeon).", "HSE06 single point, 4 runs (164 atoms): 470 to 730 s each on 16 vCPUs (AMD EPYC, Intel Xeon)."]}